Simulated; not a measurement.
{"formula": "ZnNiTiO(PO4)2", "space_group": "Pnma", "property": "electric field gradients and quadrupole couplings", "method": {"name": "r²SCAN+U (U = 2.4 eV on Ni and 1.4 eV on Ti)", "program": "our DFT code", "known_error": "In our tests on 74 crystals, none a known magnet or with a U, 83 quadrupole couplings lay typically 10% from the measured ones, but small ones can be far off, and in four salts with nearly degenerate d orbitals Fe's Mössbauer splittings were mostly 1.6 to 3 times too large."}, "notes": ["The gradients are for atoms at rest. Vzz is the tensor's principal value of largest size. A coupling is the size of eQVzz/h, for the isotope's tabulated quadrupole moment Q (Stone, IAEA, INDC(NDS)-0833, 2021). A site's number counts its element's sites in the structure's order.", "The gradient at Ni is less sure than the known error says. In our repeats of gradients over 0.3 × 10²¹ V/m² that passed our other checks, our DFT code's and VASP's sizes differed by over a quarter at 17 of 48 sites of Ni and 12 of 44 of Ir, against 4% of all others.", "The gradients are those of the magnetic state, whose order, uneven filling of the orbitals or slight distortion can give a site a gradient or an asymmetry that the structure's symmetry forbids. Where it makes a site's atoms differ, the largest is given. An NQR line leaves out the hyperfine field of that order, which would split it.", "The remaining notes are on the crystal's structure and ground state.", "In our tests on oxides of divalent Mn or Ni, the gap in r²SCAN with a U was mostly too narrow, by up to 1.8 eV.", "r²SCAN+U can choose the wrong magnetic order, or give one to a crystal that really has none."], "caution": "Some of these results are doubtful; see the notes after them.", "values": {"sites": {"Zn": {"Vzz_1e21_V_per_m2": 7.33, "asymmetry": 0.16, "Vzz_axis": "at 75° to its shortest bond (to O)", "isotope": "67Zn", "quadrupole_coupling_size_MHz": 21.6, "highest_NQR_line_MHz": 6.46}, "Ni": {"Vzz_1e21_V_per_m2": 3.0, "asymmetry": 0.79, "isotope": "61Ni", "quadrupole_coupling_size_MHz": 11.8, "highest_NQR_line_MHz": 6.46}, "Ti": {"Vzz_1e21_V_per_m2": -2.11, "asymmetry": 0.2, "isotope": "49Ti", "quadrupole_coupling_size_MHz": 12.6, "highest_NQR_line_MHz": 2.69}, "P1": {"Vzz_1e21_V_per_m2": -1.15, "asymmetry": 0.98}, "P2": {"Vzz_1e21_V_per_m2": 0.85, "asymmetry": 0.12}, "O1": {"Vzz_1e21_V_per_m2": 9.61, "asymmetry": 0.2, "isotope": "17O", "quadrupole_coupling_size_MHz": 5.95, "highest_NQR_line_MHz": 1.77}, "O2": {"Vzz_1e21_V_per_m2": -3.32, "asymmetry": 0.73, "isotope": "17O", "quadrupole_coupling_size_MHz": 2.06, "highest_NQR_line_MHz": 0.569}, "O3": {"Vzz_1e21_V_per_m2": 11.2, "asymmetry": 0.66, "isotope": "17O", "quadrupole_coupling_size_MHz": 6.93, "highest_NQR_line_MHz": 1.94}, "O4": {"Vzz_1e21_V_per_m2": 7.77, "asymmetry": 0.71, "isotope": "17O", "quadrupole_coupling_size_MHz": 4.81, "highest_NQR_line_MHz": 1.33}, "O5": {"Vzz_1e21_V_per_m2": 8.69, "asymmetry": 0.84, "isotope": "17O", "quadrupole_coupling_size_MHz": 5.38, "highest_NQR_line_MHz": 1.46}, "O6": {"Vzz_1e21_V_per_m2": 7.94, "asymmetry": 0.62, "isotope": "17O", "quadrupole_coupling_size_MHz": 4.92, "highest_NQR_line_MHz": 1.39}, "O7": {"Vzz_1e21_V_per_m2": 9.92, "asymmetry": 0.94, "isotope": "17O", "quadrupole_coupling_size_MHz": 6.14, "highest_NQR_line_MHz": 1.64}}}, "structure": {"cell": {"a": 14.122, "b": 6.168, "c": 7.504}, "sites": [["Zn", "4c", 0.2094, 0.25, 0.1738], ["Ni", "4a", 0, 0, 0], ["Ti", "4c", 0.112, 0.25, 0.6604], ["P", "4c", 0.3023, 0.25, 0.5924], ["P", "4c", 0.4315, 0.25, 0.1443], ["O", "4c", 0.0092, 0.25, 0.4943], ["O", "4c", 0.046, 0.25, 0.8529], ["O", "4c", 0.2329, 0.25, 0.432], ["O", "4c", 0.2392, 0.25, 0.7603], ["O", "4c", 0.4768, 0.25, 0.3292], ["O", "8d", 0.1367, 0.5583, 0.6227], ["O", "8d", 0.1401, 0.535, 0.0974]], "relaxed_in": "r²SCAN+U (U = 2.4 eV on Ni and 1.4 eV on Ti)", "starting_structure": "a calculated one from the Alexandria database"}, "ground_state": {"method": "r²SCAN+U", "program": "our DFT code", "energy_above_hull_meV_per_atom": 44, "magnetic_order": "ferromagnetic", "kind_of_order_is_decided_in_this_method": false}, "notes_on_the_results": {"notes": ["Where the asymmetry is near 1, Vzz's sign and axis say little.", "The remaining notes are on the crystal's structure and ground state.", "The magnetic order is undecided, since the lowest states are too close to rank with confidence."]}, "run_times": {"this_property": ["Our DFT code, r²SCAN+U single point with electric field gradients (56 atoms, 60 k-points, spin-polarised): 2.1 min on 16 vCPUs (Intel Xeon)."]}}